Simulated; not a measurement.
{"formula": "Ag2IF·H2O", "space_group": "P2_1", "property": "Seebeck coefficient against doping and temperature", "of": {"carriers": "holes"}, "method": {"name": "Boltzmann equation at a constant relaxation time, on r²SCAN's bands with spin–orbit coupling and without rVV10", "program": "The DFT code and BoltzTraP2 26.3.1", "known_error": "In our only tests with gaps over 1 eV in r²SCAN, on three oxides and TiCoSb, whose gaps reach 2.2 eV, it fell short of all 14 measured coefficients, typically by a third."}, "notes": ["BoltzTraP2 interpolated the bands from 243 k-points that symmetry leaves distinct, and misses further points near the edges by about 1 meV.", "Each mass is that of one parabolic band with as many holes and the same conductivity or Seebeck coefficient.", "While one sign of carrier conducts, the coefficient depends on how the relaxation time changes with energy, and not on its length. The second set of values has scattering in proportion to the density of states, which in doped crystals missed measurements by more, nearly always falling short, and sometimes had the wrong sign.", "The highest power factor is sought among the dopings of 10¹⁷ to 10²¹ per cm³ that give the coefficient the carriers' own sign, and leave the Fermi level within 0.5 eV of the gap.", "Doping only moves the Fermi level in the static crystal's bands, which is crude at 10²¹ per cm³. Phonon drag and polarons are left out, and whether the crystal can be so doped or so heated isn't calculated.", "The remaining notes are on the crystal's structure and ground state.", "r²SCAN+rVV10 puts Cu's and Ag's filled d levels too high, so such a compound's gap is typically 1 to 2 eV too narrow, and can close."], "caution": "Some of these results are doubtful; see the notes after them.", "values": {"net_doping_per_cm3": [1e+18, 1e+19, 1e+20, 1e+21], "seebeck_coefficient_microvolt_per_K": {"300 K": [536, 340, 160, 33], "600 K": [631, 433, 241, 80], "900 K": [692, 494, 299, 126]}, "seebeck_coefficient_with_scattering_by_density_of_states_microvolt_per_K": {"300 K": [471, 276, 100, -8], "600 K": [565, 367, 175, 13], "900 K": [615, 426, 230, 50]}, "seebeck_coefficient_by_axis_microvolt_per_K": {"best conducting": {"300 K": [536, 340, 160, 28], "600 K": [627, 429, 236, 66], "900 K": [680, 482, 286, 105]}, "second": {"300 K": [537, 341, 162, 51], "600 K": [646, 449, 258, 116], "900 K": [724, 528, 334, 171]}, "third": {"300 K": [535, 338, 152, 54], "600 K": [644, 447, 258, 145], "900 K": [742, 548, 356, 204]}}, "conductivity_over_relaxation_time_1e18_per_ohm_m_s": {"300 K": [0.032, 0.32, 2.9, 16], "600 K": [0.023, 0.23, 2.2, 14], "900 K": [0.016, 0.16, 1.5, 11]}, "conductivity_over_relaxation_time_by_axis_1e18_per_ohm_m_s": {"best conducting": {"300 K": [0.076, 0.75, 6.9, 38], "600 K": [0.054, 0.54, 5.0, 30], "900 K": [0.036, 0.36, 3.4, 23]}, "second": {"300 K": [0.017, 0.16, 1.5, 9.5], "600 K": [0.013, 0.13, 1.2, 8.7], "900 K": [0.0097, 0.096, 0.94, 7.6]}, "third": {"300 K": [0.0036, 0.035, 0.33, 1.6], "600 K": [0.0026, 0.026, 0.24, 1.7], "900 K": [0.0021, 0.021, 0.2, 1.7]}}, "undoped_seebeck_coefficient_microvolt_per_K": {"900 K": -599}, "undoped_seebeck_coefficient_with_scattering_by_density_of_states_microvolt_per_K": {"900 K": -816}, "undoped_seebeck_coefficient_by_axis_microvolt_per_K": {"best conducting": {"900 K": -410}, "second": {"900 K": -743}, "third": {"900 K": -797}}, "undoped_conductivity_over_relaxation_time_1e18_per_ohm_m_s": {"900 K": 0.00084}, "undoped_conductivity_over_relaxation_time_by_axis_1e18_per_ohm_m_s": {"best conducting": {"900 K": 0.0012}, "second": {"900 K": 0.00094}, "third": {"900 K": 0.00042}}, "undoped_carriers_of_each_sign_per_cm3": {"900 K": 7800000000000000.0}, "fermi_level_below_the_valence_band_top_eV": {"300 K": [-0.1, -0.04, 0.04, 0.19], "600 K": [-0.26, -0.14, -0.02, 0.16], "900 K": [-0.46, -0.28, -0.1, 0.12]}, "conductivity_mass_in_electron_masses": {"300 K": [0.88, 0.89, 0.97, 1.7], "600 K": [1.2, 1.2, 1.3, 2.1], "900 K": [1.8, 1.8, 1.9, 2.6]}, "seebeck_mass_in_electron_masses": {"300 K": [1.4, 1.4, 1.4, 1.1], "600 K": [1.5, 1.5, 1.5, 1.4], "900 K": [1.6, 1.6, 1.6, 1.6]}, "highest_power_factor_over_relaxation_time_1e10_W_per_m_K2_s": {"300 K": 7.5, "600 K": 14, "900 K": 19}, "doping_at_that_power_factor_per_cm3": {"300 K": 1e+20, "600 K": 2e+20, "900 K": 5e+20}, "seebeck_coefficient_at_that_power_factor_microvolt_per_K": {"300 K": 147, "600 K": 172, "900 K": 178}, "gap_of_these_bands_eV": 1.45}, "structure": {"cell": {"a": 4.644, "b": 7.849, "c": 6.063, "beta": 97.61}, "sites": [["Ag", "2a", 0.0061, 0, 0.2868], ["Ag", "2a", 0.1017, 0.6342, 0.3007], ["O", "2a", 0.2345, 0.9861, 0.9726], ["H", "2a", 0.2818, 0.8639, 0.9545], ["H", "2a", 0.4196, 1.0525, 0.9953], ["I", "2a", 0.3369, 0.2991, 0.4769], ["F", "2a", 0.3086, 0.6642, -0.0289]], "relaxed_in": "r²SCAN+rVV10", "starting_structure": "a calculated one from the Materials Project"}, "ground_state": {"method": "r²SCAN+rVV10", "program": "dft", "energy_above_hull_meV_per_atom": 0, "magnetic_order": "none"}, "notes_on_the_results": {"notes": ["The bands have a gap of 1.45 eV, against a gap of 1.53 eV without spin–orbit coupling.", "Within 0.3 eV of their top, the valence bands have maxima at Γ (one valley) and at the zone-boundary point k = (0, 0, 0.5) (one valley, in one spin–orbit branch, 0.08 eV lower). Here k is in the reciprocal axes of the conventional cell. Valleys with a barrier of under 15 meV between them count as one. Where the coupling parts the spins, a valley that is named for a point may lie beside it.", "The undoped values hang on the gap, and the coefficient above all on the assumption that electrons and holes have the same relaxation time. At 900 K they hold only for a perfect crystal, since a real one's defects can outnumber so few carriers. At 900 K the coefficient can be tens of μV/K off, since the sums count no state over 18 kT from the Fermi level. At 300 and 600 K the gap is too wide for the sums to give them.", "The values without an axis are for grains of all orientations side by side. In so low a symmetry the axes are the conductivity's principal ones, which are found anew at each doping and temperature. It can conduct under 5% as well along the third as it does at best, so the coefficient there is of little use, and a few carriers of the other sign can set it.", "The remaining notes are on the crystal's structure and ground state.", "The crystal's relaxation moved far from the starting structure.", "The crystal's strongest bonds, judged by their lengths, formed layers before its relaxation, and now form a three-dimensional network."]}, "run_times": {"this_property": ["r²SCAN single point, 2 runs (14 atoms): 10 s (40 k-points) and 25 s (168 k-points) on 4 vCPUs (AMD EPYC).", "r²SCAN single point with band energies (14 atoms, 40 k-points, bands at 100 k-points): 14 s on 16 vCPUs (AMD EPYC).", "r²SCAN single point with band energies (14 atoms, 40 k-points, bands at 5 k-points): 19 s on 4 vCPUs (AMD EPYC).", "r²SCAN+SOC single point with band energies, 3 runs (14 atoms, 40 k-points): from 36 s (bands at 58 k-points) to 38 s (bands at 106 k-points) on 16 vCPUs (AMD EPYC), summing to 1.9 min.", "BoltzTraP2, band interpolation and Boltzmann transport (14 atoms, 12 bands, 243 irreducible k-points): 5 s on 4 vCPUs (AMD EPYC).", "BoltzTraP2, band interpolation and search for valleys (14 atoms, 12 bands, 243 irreducible k-points): 3 s on 4 vCPUs (AMD EPYC).", "Together these used 37 vCPU-minutes."]}}